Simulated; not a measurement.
{"formula": "SrCoIrGe2", "space_group": "I-4m2", "property": "magnetic ground state among collinear orders", "method": {"name": "r²SCAN", "program": "dft", "known_error": "On metals of V to Ni other than oxides and halides in our tests, it told rightly whether a magnet has a net moment or is an antiferromagnet in 82 of 96, made strong magnets' net moments 14% too large on average, and gave moments to 13 of 22 that have no magnetic order. Its competing phases and elements may have used one too. Put on one zero, their energies agreed within 0.13 meV per atom in nine of ten, but about one magnetic run in fifty ended in another state."}, "notes": ["The moments are spins alone, and a site's is that within a sphere whose radius is about 0.4 of its atom's shortest bond.", "The values with spin–orbit coupling rest on a further run, with no atom moved and the spins started along c. All the others leave it out.", "r²SCAN puts the magnetic metals Cr, Fe and Co too low in energy beside many of their compounds, so one that has been made can seem unstable, most of all where that element is among its competing phases.", "Plain r²SCAN's moments in the antiferromagnetic metals that we tested were about right where the measured ones are large, but 1 to 2 μB too high where those are about 2 μB or less. Plain r²SCAN also gives moments, small or large, to many metals that have no magnetic order."], "caution": "Some of these results are doubtful; see the notes after them.", "structure": {"cell": {"a": 4.108, "c": 10.894}, "sites": [["Sr", "2a", 0, 0, 0], ["Co", "2c", 0, 0.5, 0.25], ["Ir", "2d", 0, 0.5, 0.75], ["Ge", "4e", 0, 0, 0.3651]], "relaxed_in": "r²SCAN", "starting_structure": "a calculated one from the Open Quantum Materials Database"}, "values": {"magnetic_order": "antiferromagnetic", "kind_of_order_is_decided_in_this_method": false, "net_moment_μB_per_formula_unit": 0.0, "site_moments_μB": {"Co": [0.64, -0.64]}, "with_spin_orbit": {"sizes_of_spin_moments_μB": {"Co": 0.63}}, "without_it_on_the_same_k_points": {"sizes_of_spin_moments_μB": {"Co": 0.67}}, "list_of_orders": [{"order": "the ground state's order (spins opposed in half of the Co–Co pairs at 4.10 Å)", "energy_meV_per_magnetic_atom": -3.1}, {"order": "no moments", "energy_meV_per_magnetic_atom": 0}]}, "ground_state": {"method": "r²SCAN", "program": "dft", "energy_above_hull_meV_per_atom": 12}, "notes_on_the_results": {"notes": ["By their coarse meshes of k-points, the list's energies can be several meV off.", "The magnetic order is undecided, since the lowest states are too close to rank with confidence. The values are for one of them. Spins are opposed in half of the Co–Co pairs at 4.11 Å and in all at 5.81 Å. The spins form alternating (101) layers, 3.8 Å apart. Only some starts reach its moments, and DFT often gives such a metal moments that the real one lacks, so this one's may not be real.", "This is the lowest state found from seven collinear starts. The list's distances and energies, per Co, are from rougher runs with fewer k-points, on the structure relaxed from parallel spins. With the two compared states relaxed and with the full k-points, this state lies 3.9 meV per Co below the state without moments."]}}